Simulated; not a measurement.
{"formula": "KCa7Si3O12F3", "space_group": "P31c", "property": "spin–orbit splittings at the band edges", "method": {"name": "r²SCAN with spin–orbit coupling", "program": "dft", "known_error": "In our tests on 11 semiconductors with no atom heavier than tellurium, r²SCAN's split-off energies were typically 5% under the measured ones (in Carrier and Wei, arXiv:cond-mat/0403409), while its gaps are usually too narrow, and its spin splittings have had only one test against measurement (Sakano et al., arXiv:1205.3005)."}, "notes": ["The bands, and so the gap, were made self-consistent with spin–orbit coupling, with no atom moved.", "The remaining notes are on the crystal's structure and ground state.", "The gap in r²SCAN is typically 20 to 30% too narrow, by our tests."], "values": {"r²SCAN_gap_without_the_coupling_eV": 5.52, "r²SCAN_gap_with_the_coupling_eV": 5.52, "valence_top_at": "K", "conduction_bottom_at": "Γ", "valence_spin_splitting_meV": 0, "conduction_spin_splitting_meV": 0, "conduction_spin_splitting_coefficient_α_eV_Å": "under 0.05"}, "structure": {"cell": {"a": 10.794, "c": 6.606}, "sites": [["K", "2b", "1/3", "2/3", -0.0007], ["Ca", "2a", 0, 0, 0.036], ["Ca", "6c", 0.0616, 0.5179, 0.6381], ["Ca", "6c", 0.1754, 0.8046, 0.316], ["Si", "6c", 0.1529, 0.8158, 0.8391], ["O", "6c", 0.0321, 0.8587, 0.7796], ["O", "6c", 0.0557, 0.3419, 0.9635], ["O", "6c", 0.0738, 0.6704, 0.9761], ["O", "6c", 0.2173, 0.7699, 0.6475], ["F", "6c", 0.1524, 0.5638, 0.3077]], "relaxed_in": "r²SCAN", "starting_structure": "a measured one from the Crystallography Open Database"}, "ground_state": {"method": "r²SCAN", "program": "dft", "energy_above_hull_meV_per_atom": 0, "magnetic_order": "none"}, "notes_on_the_results": {"notes": ["Without the coupling, neither edge is a threefold level that lies clear of the other bands, so no split-off energy is given.", "Spins at the valence edge: the band's two branches lie within 1 meV of each other. The edge lies 0.194 Å⁻¹ from M, where time reversal makes them meet, and 3.8 meV higher than the band there. That is more than the splitting, so the edge has been moved by something else, and no linear coefficient describes it.", "Spins at the conduction edge: the band's two branches lie within 1 meV of each other. Near Γ they have no splitting that is linear in k, or one with a coefficient under 0.05 eV Å."]}, "run_times": {"this_property": ["r²SCAN+SOC single point with band energies (52 atoms, 24 k-points, with a search for the band edges over many further k-points): 3.9 min on 16 vCPUs (AMD EPYC)."]}}